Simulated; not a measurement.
{"formula": "Ba2CaB6O12", "space_group": "R-3c", "property": "Seebeck coefficient against doping and temperature", "of": {"carriers": "electrons"}, "method": {"name": "Boltzmann equation at a constant relaxation time, on HSE06's bands with spin–orbit coupling, as our own script fitted them to its levels and r²SCAN's", "program": "The DFT code and BoltzTraP2 26.3.1", "known_error": "In our only tests with gaps over 1 eV in r²SCAN, on three oxides and TiCoSb, whose gaps reach 2.2 eV, it fell short of all 14 measured coefficients, typically by a third. Our checks add no k-points between the lines that a note describes, so a value can occasionally be off by several times what they show, above all where many bands cross near an edge, as in a supercell."}, "notes": ["Each mass is that of one parabolic band with as many electrons and the same conductivity or Seebeck coefficient.", "The values without an axis are for grains of all orientations side by side.", "While one sign of carrier conducts, the coefficient depends on how the relaxation time changes with energy, and not on its length. The second set of values has scattering in proportion to the density of states, which in doped crystals missed measurements by more, nearly always falling short, and sometimes had the wrong sign.", "The highest power factor is sought among the dopings of 10¹⁷ to 10²¹ per cm³ that give the coefficient the carriers' own sign, and leave the Fermi level within 0.5 eV of the gap.", "Doping only moves the Fermi level in the static crystal's bands, which is crude at 10²¹ per cm³. Phonon drag and polarons are left out, and whether the crystal can be so doped or so heated isn't calculated.", "The remaining notes are on the crystal's structure and ground state.", "The gap in r²SCAN is typically 20 to 30% too narrow, by our tests."], "values": {"net_doping_per_cm3": [1e+18, 1e+19, 1e+20, 1e+21], "seebeck_coefficient_microvolt_per_K": {"300 K": [-419, -228, -77, null], "600 K": [-510, -314, -137, null], "900 K": [-563, -366, -180, null]}, "seebeck_coefficient_with_scattering_by_density_of_states_microvolt_per_K": {"300 K": [-373, -185, -49, null], "600 K": [-461, -266, -96, null], "900 K": [-511, -315, -132, null]}, "seebeck_coefficient_by_axis_microvolt_per_K": {"a": {"300 K": [-419, -227, -76, null], "600 K": [-509, -313, -135, null], "900 K": [-562, -365, -178, null]}, "c": {"300 K": [-420, null, -77, null], "600 K": [-511, -315, -138, null], "900 K": [-565, -368, -181, null]}}, "conductivity_over_relaxation_time_1e18_per_ohm_m_s": {"300 K": [0.051, 0.5, 4.8, null], "600 K": [0.049, 0.49, 4.7, null], "900 K": [0.047, 0.46, 4.5, null]}, "conductivity_over_relaxation_time_by_axis_1e18_per_ohm_m_s": {"a": {"300 K": [0.041, 0.4, 3.8, null], "600 K": [0.039, 0.39, 3.7, null], "900 K": [0.037, 0.37, 3.5, null]}, "c": {"300 K": [0.071, null, 6.8, null], "600 K": [0.069, 0.68, 6.6, null], "900 K": [0.066, 0.66, 6.4, null]}}, "fermi_level_above_the_conduction_band_bottom_eV": {"300 K": [-0.06, 0.01, 0.13, null], "600 K": [-0.18, -0.05, 0.11, null], "900 K": [-0.32, -0.13, 0.08, null]}, "conductivity_mass_in_electron_masses": {"300 K": [0.56, 0.56, 0.58, null], "600 K": [0.58, 0.58, 0.6, null], "900 K": [0.6, 0.61, 0.63, null]}, "seebeck_mass_in_electron_masses": {"300 K": [0.56, 0.56, 0.57, null], "600 K": [0.57, 0.57, 0.58, null], "900 K": [0.57, 0.57, 0.58, null]}, "highest_power_factor_over_relaxation_time_1e10_W_per_m_K2_s": {"300 K": 3.2, "600 K": 8.7, "900 K": 15}, "doping_at_that_power_factor_per_cm3": {"300 K": 4e+19, "600 K": 1e+20, "900 K": 2e+20}, "seebeck_coefficient_at_that_power_factor_microvolt_per_K": {"300 K": -132, "600 K": -137, "900 K": -147}, "gap_of_these_bands_eV": 6.76}, "structure": {"cell": {"a": 7.153, "c": 35.59}, "sites": [["Ba", "12c", 0, 0, 0.1462], ["Ca", "6a", 0, 0, 0.25], ["B", "36f", 0.0457, 0.2184, 0.4582], ["O", "36f", 0.0024, 0.2507, 0.7937], ["O", "36f", 0.0437, 0.2107, 0.5428]], "relaxed_in": "r²SCAN", "starting_structure": "a calculated one from the Materials Cloud three-dimensional crystals database, as copied in the data set Massive Atomic Diversity"}, "ground_state": {"method": "r²SCAN", "program": "dft", "energy_above_hull_meV_per_atom": 0, "magnetic_order": "none"}, "notes_on_the_results": {"notes": ["The bands are r²SCAN's, corrected by a fit to HSE06's own levels at 34 k-points. Near the edges the fit misses a point that is left out of it by about 5 meV, on average.", "The bands have a gap of 6.76 eV, against a gap of 5.64 eV in r²SCAN with spin–orbit coupling.", "Within 0.3 eV of their bottom, the conduction bands have minima at Γ (one valley).", "The sums count the calculated bands' states within 1.2 eV of the band edges, with BoltzTraP2's limit on the Fermi function's argument (fd._FD_XMAX) set to 60. For the second set, our script finds the mean squared velocity at each energy in bins of 0.005 meV, on up to eight randomly shifted k-meshes.", "BoltzTraP2 interpolated the bands from 220 k-points that symmetry leaves distinct, and misses further points near the edges by about 1 meV. The crystal's lattice planes lie up to 11.9 Å apart, so each k-point near a band edge was put on a line of 12 across the zone, at right angles to those planes. As a check, the sums were repeated with lines of half as many, and with a Fourier series that is smoother from one line to the next, each time with other random shifts. That changes the given tables of Seebeck coefficients and conductivities by 5% or less, with a coefficient's size taken as at least 86 μV/K and at most 500. Any that it changes by over 5%, or doesn't give, is null, as is an axis's coefficient wherever its conductivity is. So is any mass or power factor that rests on one, or itself changes by over 10%, or whose best doping isn't settled.", "A Seebeck coefficient is also null where the Fermi level would lie over 0.5 eV beyond the gap, which wasn't calculated."]}, "run_times": {"this_property": ["r²SCAN+SOC single point with band energies, 5 runs (42 atoms, 25 k-points): from 10 s (bands at 4 k-points) to 2.6 min (bands at 49 k-points) on 16 vCPUs, summing to 5.3 min.", "Gaussian-process model of a hybrid's correction to the bands, 3 runs: 1 to 2 s each on 4 vCPUs (AMD EPYC), summing to 4 s.", "HSE06+SOC single point with band energies, 5 runs (42 atoms, 16 k-points, bands at 6 k-points, light settings): 3.5 to 8.0 min each on 16 vCPUs, summing to 31 min.", "r²SCAN+SOC single point with band energies, 2 runs (42 atoms, 25 k-points, bands at 65 k-points): 2.9 to 4.0 min each on 16 vCPUs (Intel Xeon).", "BoltzTraP2, band interpolation and Boltzmann transport, 3 runs (42 atoms, 23 bands): from 23 s to 25 s (both of those: 220 irreducible k-points) on 4 vCPUs (AMD EPYC), summing to 73 s.", "BoltzTraP2, band interpolation and search for valleys (42 atoms, 23 bands, 96 irreducible k-points): 2 s on 4 vCPUs (AMD EPYC).", "Together these used 12 vCPU-hours."]}}